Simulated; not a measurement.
{"series": "Ni(CH2CHCH2)(Cp)* + H* → Ni(CH2CHCH2)* + CpH* (CpH is cyclopentadiene, C5H6) (Cp is cyclopentadienyl, C5H5), on the clean faces of conductors", "what_changes": "the face", "about": "These values are gathered from the members' own records, and the series may have further members that aren't given here. A pair of members is compared in the methods that have both. The methods disagree on it if two put it in opposite orders, each by more than any stated margin, and it's otherwise too close to tell if one is within that margin. Signs are counted likewise. A percentage is null where the mean size is within the margin. Agreement between methods doesn't show that they're right.", "quantities": [{"quantity": "the reaction's energy, in eV", "methods_and_checks": ["Plane-wave PAW DFT. rev-vdW-DF2 made the structures and vibrations, from starts that learned potentials proposed, and r²SCAN+rVV10, optB88-vdW and RPBE are single points on those structures. optB88-vdW is close kin to rev-vdW-DF2, so their agreement shows little, and RPBE has no dispersion, so it binds large fragments too weakly. A star marks what is adsorbed. Each fragment is alone in its cell on a clean face, where a film that grows is crowded and rough. Energies are electronic, with no zero-point energy unless they say so. Against 9 binding energies of H, O and small molecules on Ru, Rh and Ir, derived from measurements, the mean absolute error was 0.33 eV (29% of the mean size) in rev-vdW-DF2, 0.49 (43%) in r²SCAN+rVV10, 0.33 (29%) in optB88-vdW and 0.29 (25%) in RPBE. In rev-vdW-DF2, all of them were too strong. RPBE's error is mostly that of NH₃ and two alkanes, which it binds too weakly or not at all. In rev-vdW-DF2, 7 differences between them of over 0.2 eV (0.61 on average) were 25% off, and 100% had the right sign. So rev-vdW-DF2 missed our pass mark (0.2 eV and 25%, with differences under 50% off and 85% right in sign). Trends between faces are barely tested. No measured case had a halogen, a precursor or a large ligand, or was on Mo or a compound. In all 26 whole reactions that were checked against tabulated enthalpies (of metal halides, carbonyls and RuO₄), all four methods put the way from the gaseous precursor to the film too far uphill, by a mean 1.6 to 1.9 eV a molecule (47% to 57% of the mean size). Their spread doesn't show this error, and how it's shared among the steps is unknown."], "members": [{"member": "Ni(111)", "note": "Ni(CH2CHCH2)(Cp)* is taken as it lands from the gas, with no full bond from its Ni to the slab. A form with one may be much lower, and may be the one in which it lands on another face.", "rev-vdW-DF2": -0.85, "r²SCAN+rVV10": -0.75, "optB88-vdW": -0.97, "RPBE": -0.77}, {"member": "NiAl(100)", "rev-vdW-DF2": -1.14, "r²SCAN+rVV10": -1.12, "optB88-vdW": -1.12, "RPBE": -1.35}, {"member": "NiAl(110)", "note": "Ni(CH2CHCH2)(Cp)* is taken as it lands from the gas, with no full bond from its Ni to the slab. A form with one may be much lower, and may be the one in which it lands on another face.", "rev-vdW-DF2": -0.57, "r²SCAN+rVV10": -0.61, "optB88-vdW": -0.47, "RPBE": 0.1}, {"member": "NiSi(010)", "rev-vdW-DF2": -1.82, "r²SCAN+rVV10": -1.93, "optB88-vdW": -1.8, "RPBE": -2.03}, {"member": "NiSi(111)", "rev-vdW-DF2": -1.98, "r²SCAN+rVV10": -2.12, "optB88-vdW": -1.82, "RPBE": -1.64}, {"member": "NiSi₂(111)", "rev-vdW-DF2": -1.62, "r²SCAN+rVV10": -1.62, "optB88-vdW": -1.51, "RPBE": -1.45}, {"member": "Ni₂Al₃(10-11)", "note": "Ni(CH2CHCH2)(Cp)* is taken as it lands from the gas, with no full bond from its Ni to the slab. A form with one may be much lower, and may be the one in which it lands on another face.", "rev-vdW-DF2": -2.73, "r²SCAN+rVV10": -2.77, "optB88-vdW": -2.71, "RPBE": -2.28}, {"member": "δ-Ni₂Si(100)", "note": "Ni(CH2CHCH2)(Cp)* has a ring that lies on the slab, and holds its Ni by only one carbon, so it's well on the way to splitting.", "rev-vdW-DF2": -0.45, "r²SCAN+rVV10": -0.5, "optB88-vdW": -0.51, "RPBE": -0.67}]}, {"quantity": "the barrier, as the rise from the reactants to the highest of them, the top and the products, in eV"}]}